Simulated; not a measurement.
{"formula": "Cu5SbCl12", "space_group": "C2/m", "property": "magnetic ground state among collinear orders", "method": {"name": "r²SCAN+rVV10", "program": "dft", "known_error": "On insulators without a U in our tests, it told rightly whether a magnet has a net moment or is an antiferromagnet in 124 of 135, missed measured ordered moments by 0.4 μB on average, and gave an order to 9 of 22 that really have none."}, "notes": ["The moments are spins alone, and a site's is that within a sphere whose radius is about 0.4 of its atom's shortest bond.", "A label such as Cu1 counts that element's sites, in the structure's order.", "The values with spin–orbit coupling rest on a further run, with no atom moved and the spins started along c. All the others leave it out.", "r²SCAN binds monovalent Cu in halides too weakly against divalent Cu and the metal, by 0.3 to 0.5 eV for each Cu atom in our tests against measurement. So it makes the real CuCl, CuBr and CuI unstable, and halides with less Cu too stable.", "The ground state's band edges weren't searched for again with spin–orbit coupling, so its gap with that may be too wide. The ground state's two gaps alone don't show whether spin–orbit coupling has inverted the bands.", "Without a U, the gap in r²SCAN+rVV10 of a compound with moments on an open d shell can be several times too narrow."], "caution": "Some of these results are doubtful; see the notes after them.", "values": {"magnetic_order": "antiferromagnetic", "kind_of_order_is_decided_in_this_method": false, "net_moment_μB_per_formula_unit": 0.0, "site_moments_μB": {"Cu1": [0.56, -0.56], "Cu2": [0.56, -0.56], "Cu3": [0.36, -0.36], "Cl1": [0.08, -0.08], "Cl3": [0.04, -0.04], "Cl4": [0.16, -0.16]}, "with_spin_orbit": {"sizes_of_spin_moments_μB": {"Cu": {"from": 0.35, "to": 0.56}, "Cl": {"from": 0.0, "to": 0.17}}}, "without_it_on_the_same_k_points": {"sizes_of_spin_moments_μB": {"Cu": {"from": 0.36, "to": 0.56}, "Cl": {"from": 0.0, "to": 0.17}}}, "list_of_orders": [{"order": "the ground state's order (spins opposed in none of the Cu1–Cu2 pairs at 3.42 Å, all of the Cu2–Cu2 pairs at 3.43 Å, half of the Cu3–Cu3 pairs at 3.71 Å, half of the Cu2–Cu3 pairs at 6.07 Å and none at 6.16 Å)", "energy_meV_per_magnetic_atom": -0.2}, {"order": "parallel spins", "energy_meV_per_magnetic_atom": 0}, {"order": "spins opposed in none of the Cu1–Cu2 pairs at 3.42 Å, all of the Cu2–Cu2 pairs at 3.43 Å, half of the Cu3–Cu3 pairs at 3.71 Å, half of the Cu2–Cu3 pairs at 6.07 Å and all at 6.16 Å", "energy_meV_per_magnetic_atom": 0.4}, {"order": "spins opposed in all of the Cu1–Cu2 pairs at 3.42 Å, none of the Cu2–Cu2 pairs at 3.43 Å, none of the Cu3–Cu3 pairs at 3.71 Å, none of the Cu2–Cu3 pairs at 6.07 Å and none at 6.16 Å", "energy_meV_per_magnetic_atom": 2.1}]}, "structure": {"cell": {"a": 6.702, "b": 10.245, "c": 11.897, "beta": 104.04}, "sites": [["Cu", "2a", 0, 0, 0], ["Cu", "4g", 0, 0.333, 0], ["Cu", "4h", 0, 0.1728, 0.5], ["Sb", "2d", 0, 0.5, 0.5], ["Cl", "4i", 0.094, 0, 0.3884], ["Cl", "4i", 0.3329, 0, 0.8838], ["Cl", "8j", -0.093, 0.3165, 0.6312], ["Cl", "8j", 0.1684, 0.1661, 0.115]], "relaxed_in": "r²SCAN+rVV10", "starting_structure": "a calculated one from the Alexandria database"}, "ground_state": {"method": "r²SCAN+rVV10", "program": "dft", "energy_above_hull_meV_per_atom": 47}, "notes_on_the_results": {"notes": ["By their coarse meshes of k-points, the list's energies can be several meV off.", "The crystal's relaxation moved far from the starting structure.", "The magnetic order is undecided, since the lowest states are too close to rank with confidence. One of them has a net moment of 4.0 μB per formula unit, and the values are for another. Spins are opposed in all of the Cu2–Cu2 pairs at 3.42 Å and in none of the Cu3–Cu3 pairs at 3.54 Å.", "This is the lowest state found from 37 collinear starts. The list's distances and energies, per Cu, are from rougher runs with fewer k-points, on the structure relaxed from parallel spins. With the two compared states relaxed and with the full k-points, this state lies 0.3 meV per Cu below parallel spins. The list leaves out further states, from +0.8 up."]}}